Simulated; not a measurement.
{"formula": "Ba4Zr3O10", "space_group": "I4/mmm", "property": "point defect", "of": {"defect": "Nb on Zr's site", "site": ["Zr", "2a", 0, 0, 0]}, "method": {"name": "HSE06 supercell at one k-point, with the atoms held where r²SCAN left them after a search in PBEsol, and corrected for its size", "program": "VASP 6.6.1, with our DFT code for the band gap and the permittivities, and pydefect 0.10.1 for the correction", "known_error": "Twenty donors' levels were 0.13 eV from measured ones on average, but the eight deeper than 0.1 eV were 0.3 off and the worst 1.2."}, "notes": ["Where Nb has a partly filled d or f shell, its levels are less sure, since its structures and spins come from semilocal functionals, and a hybrid too can misplace such a shell.", "Each charge's spin was chosen at a k-point that splits degenerate levels, and in PBEsol unless another came close there, so a higher one may be the true one. Only the nearest neighbours are listed, so longer bonds may be left out.", "The remaining notes are on the crystal's structure and ground state.", "The gap in r²SCAN is typically 20 to 30% too narrow, by our tests."], "caution": "Some of these results are doubtful; see the notes after them.", "structure": {"cell": {"a": 4.204, "c": 30.258}, "sites": [["Ba", "4e", 0, 0, 0.2963], ["Ba", "4e", 0, 0, 0.4311], ["Zr", "2a", 0, 0, 0], ["Zr", "4e", 0, 0, 0.1399], ["O", "4c", 0, 0.5, 0], ["O", "4e", 0, 0, 0.0695], ["O", "4e", 0, 0, 0.2089], ["O", "8g", 0, 0.5, 0.139]], "relaxed_in": "r²SCAN", "starting_structure": "a calculated one from the Alexandria database"}, "values": {"host_band_gap_eV": 4.69, "stable_charges": [1, 0, -1], "further_charges_may_be_stable": true, "transition_levels": [{"charges": "+1/0", "above_valence_band_eV": 3.88, "below_conduction_band_eV": 0.8}, {"charges": "0/-1", "above_valence_band_eV": 4.41, "below_conduction_band_eV": 0.28}]}, "ground_state": {"method": "r²SCAN", "program": "our DFT code", "energy_above_hull_meV_per_atom": 0, "magnetic_order": "none"}, "notes_on_the_results": {"notes": ["Charges from +1 to −3 were calculated, in a supercell of 85 atoms whose images lie 9.4 Å apart. There, at one mean-value k-point, away from Γ, VASP relaxed 19 defect structures with PBEsol, and then, with r²SCAN, the best at each charge that the defect held. A relaxation stops, often at its first step in the second functional, once it is predicted to gain under 4 meV more in the first or 8 meV in the second, and that gain is counted. One that runs out of steps may have up to 50 meV left. The size correction (after Kumagai and Oba) uses a static permittivity of 28 to 47 by axis. Of two sites it is on the one that is lowest at a charge of +1, by 0.01 eV in PBEsol. Its other charges were started only there, and on another site its levels may differ.", "VASP then ran HSE06 on six of the defect's structures and on the perfect cell, with the atoms held. Those are the states that were stable in r²SCAN or might become so, with any other spin that lay lowest in PBEsol but that neither of the two could hold, and the hybrid hasn't tested any other charge. The valence-band top is the perfect cell's highest level, moved by r²SCAN's step from its k-point to the true top, and the gap of 4.7 eV is HSE06's by our DFT code.", "As the Fermi level rises through the gap, the defect's charge goes from +1 to 0, then −1. (+1/0) lies 3.88 eV above the valence-band top and 0.80 eV below the conduction-band bottom. (0/−1) lies 4.41 eV above the valence-band top and 0.28 eV below the conduction-band bottom.", "Counting from the valence-band top, the study from r²SCAN's energies, in the same gap, has (+1/0) at 3.63 eV. That study's energy at a charge of 0 isn't plain r²SCAN's, whose self-interaction tends to spread a carrier. The trapped electron's energy is taken from its orbital, as calculated in the same structure without that carrier. Not all of that study's levels are settled.", "At a charge of +1, it has 6 O at 2.01 to 2.04 Å, where Zr had 6 O at 2.10 Å. At a charge of 0, with one unpaired electron and 83% of the atoms' spin on one Nb, it has 6 O at 2.02 to 2.10 Å, where Zr had 6 O at 2.10 Å. At a charge of −1, with two unpaired electrons and 82% of the atoms' spin on one Nb, it has 6 O at 2.11 to 2.16 Å, where Zr had 6 O at 2.10 Å.", "In HSE06 some of the charge is in a band at a charge of −3, so that state is left out.", "With self-interaction taken out, the study in r²SCAN traps an electron 1.06 eV from the conduction-band bottom, at a charge of 0. Methods can differ by half an eV or more on such a carrier, even on one structure.", "No starting structure put a second electron into the first one's distortion, so a state with two may lie lower than any here, which would deepen its level or add one.", "HSE06 often makes so wide a gap too narrow, by a few tenths of an eV or, in the widest, by over 2 eV, so levels may lie further from one edge or both than is given, and one just inside the true gap may be missed."]}, "run_times": {"this_property": ["Our DFT code, r²SCAN single point (17 atoms, 49 k-points): 16 s on 4 vCPUs (Intel Xeon Platinum 8124M).", "Our DFT code, HSE06 single point with band energies (17 atoms, 25 k-points, bands at 3 k-points): 31 s on 16 vCPUs (AMD EPYC).", "Our DFT code, r²SCAN single point with band energies (17 atoms, 81 k-points, bands at 4 k-points): 5 s on 16 vCPUs (AMD EPYC).", "Our DFT code, r²SCAN DFPT Γ-point phonons, permittivity and Born charges with their ground state (17 atoms, 49 k-points, further k-points of its own for the field's response): 30 s on 16 vCPUs (AMD EPYC).", "pydefect, finite-size charge corrections, 34 runs: 2 to 8 s each on 4 vCPUs (AMD EPYC), summing to 1.7 min.", "Its runs, timed or not, include those on the perfect crystal, and the semilocal search for the defect's structures."]}}